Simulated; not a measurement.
{"formula": "Y3Ir", "space_group": "Pnma", "property": "plasma frequency and Fermi velocity", "method": {"name": "r²SCAN", "program": "The DFT code and BoltzTraP2 26.3.1", "known_error": "In our tests on 28 metals, its plasma frequencies missed the measured ones by 13% in the median and were mostly too high, most of all in the magnets Fe and FeSn, at 1.7 and 2.6 times the measured."}, "notes": ["BoltzTraP2 interpolated the bands from 4095 irreducible k-points. The sums over the Fermi surface are at 300 K, without spin–orbit coupling. The plasma frequency is Drude's, unscreened. All electrons are taken to have one mean free path λ, which isn't calculated. Correlations that make electrons heavier are left out."], "caution": "The crystal's structure or ground state is in some doubt; see the notes after the results.", "structure": {"cell": {"a": 7.242, "b": 9.297, "c": 6.456}, "sites": [["Y", "4c", 0.0388, 0.25, 0.1312], ["Y", "8d", 0.173, 0.0644, 0.6775], ["Ir", "4c", 0.3848, 0.25, 0.9607]], "relaxed_in": "r²SCAN", "starting_structure": "a calculated one from the Materials Project"}, "values": {"plasma_frequency_eV": 1.72, "rms_fermi_velocity_1e5_m_per_s": 1.75, "resistivity_times_mean_free_path_1e-16_ohm_m2": 32.6, "lowest_plasma_frequency_eV": 1.63, "highest_plasma_frequency_eV": 1.88, "resistivity_times_mean_free_path_along_best_axis_1e-16_ohm_m2": 29.7, "resistivity_times_mean_free_path_along_worst_axis_1e-16_ohm_m2": 34.2}, "ground_state": {"method": "r²SCAN", "program": "dft", "energy_above_hull_meV_per_atom": 2, "magnetic_order": "none"}, "notes_on_the_results": {"notes": ["The plasma frequency is 1.88 eV along c, 1.65 along a and 1.63 along b, with a root mean square of 1.72.", "The resistivity times λ is 29.7 × 10⁻¹⁶ Ω m² along c, 34.2 along a and 34.2 along b, with a harmonic mean of 32.6.", "The remaining notes are on the crystal's structure and ground state.", "Spin–orbit coupling takes the ground state's density of states at the Fermi level from 0.98 to 0.78 per eV per atom. So large a change may come from a sharp peak, and is then unreliable."]}, "run_times": {"this_property": ["r²SCAN single point with band energies, 16 runs (16 atoms, 96 k-points): from 10 s (bands at 42 k-points) to 58 s (bands at 819 k-points) on 16 vCPUs (AMD EPYC), summing to 9.7 min.", "BoltzTraP2, band interpolation and Boltzmann transport, 5 runs (16 atoms, 12 bands): from 2 s (42 irreducible k-points) to 17 s (1,510 irreducible k-points) on 4 vCPUs (AMD EPYC), summing to 27 s.", "BoltzTraP2, band interpolation and Boltzmann transport (16 atoms, 12 bands, 4,095 irreducible k-points): 52 s on 32 vCPUs (AMD EPYC).", "Together these used 3.1 vCPU-hours."]}}